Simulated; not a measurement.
{"formula": "SrPt2InSn", "space_group": "P2_1/m", "property": "Mössbauer parameters", "of": {"nucleus": "119Sn"}, "method": {"name": "r²SCAN", "program": "dft", "known_error": "In our tests its isomer shifts missed 27 measured ones by 0.12 mm/s on average, and its splittings were typically a quarter off, and too large for tin(II)."}, "notes": ["The parameters are for atoms at rest. Velocities are for the γ ray of 23.87 keV. The splitting has the sign of eQVzz, for the excited level's tabulated quadrupole moment Q of −132 mb (Stone, IAEA, INDC(NDS)-0833, 2021).", "The isomer shift is against CaSnO₃ or SnO₂, from the density at the nucleus by a straight line that is fitted to the measured shifts of 27 sites. How well it ranks similar crystals hasn't been tested.", "Spin–orbit coupling is left out, which can move the gradients at and beside Pt, In and Sn. In our tests it moved some heavy elements' by next to nothing, and Bi's in Bi₂Se₃ by over half."], "structure": {"cell": {"a": 4.848, "b": 4.646, "c": 10.407, "beta": 93.84}, "sites": [["Sr", "2e", 0.2238, 0.25, 0.244], ["Pt", "2e", 0.2731, 0.25, 0.6251], ["Pt", "2e", 0.8329, 0.25, 0.9982], ["In", "2e", 0.3194, 0.25, 0.8847], ["Sn", "2e", 0.7553, 0.25, 0.5033]], "relaxed_in": "r²SCAN", "starting_structure": "a calculated one from the Open Quantum Materials Database"}, "values": {"sites": {"Sn": {"isomer_shift_mm_per_s": 1.78, "quadrupole_splitting_mm_per_s": 0.65, "Vzz_1e21_V_per_m2": -7.31, "asymmetry": 0.65, "Vzz_axis": "at 60° to its shortest bond (to Pt)"}}}, "ground_state": {"method": "r²SCAN", "program": "dft", "energy_above_hull_meV_per_atom": 31, "magnetic_order": "none"}, "notes_on_the_results": {"notes": ["By Löwdin's projections, Sn's valence shell holds 1.39 s and 2.67 p electrons, of which the p orbital along the axis of Vzz holds 0.98 electrons, and the two across it 0.84 each on average. These counts move charge from anions to cations, so they compare only between sites with like neighbours, and to about 0.03 electron. In our tests an imbalance of under 0.2 electron followed the gradient poorly. In a few test crystals an s electron was worth about +3.6 mm/s of shift, and a p electron −0.4.", "The remaining notes are on the crystal's structure and ground state.", "The crystal lies 31 meV per atom above another structure of this formula, one from OQMD in space group P2_1/m too but with its atoms arranged differently."]}, "run_times": {"this_property": ["r²SCAN single point with electric field gradients, 2 runs (10 atoms): 27 s (858 k-points) and 43 s (1,716 k-points) on 16 vCPUs (AMD EPYC).", "r²SCAN single point (10 atoms, 384 k-points): 17 s on 16 vCPUs (AMD EPYC).", "Together these used 23 vCPU-minutes."]}}